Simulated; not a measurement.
{"formula": "NiMn2Te4", "space_group": "C2/m", "property": "Bader charges", "method": {"name": "r²SCAN, with Bader's analysis of the density", "program": "our DFT code", "known_error": "In our tests on over 100 crystals, our DFT code's and VASP's mean charges of an element differed by 0.01 e in the median, and by about 0.3 e at most, in perchlorates, where our DFT code's match a calculation with all the electrons."}, "notes": ["A Bader charge is not an oxidation state: in a salt it's usually smaller, and in an alloy it also counts how the atoms share the space.", "Our own script averages the atoms' charges, and gives any maximum of the density on a bond between two like atoms of a non-metal or metalloid to those atoms.", "Electrons between the atoms, as in an electride, count as an atom's unless the density has a maximum there.", "The values leave out spin–orbit coupling.", "The remaining notes are on the crystal's structure and ground state.", "r²SCAN can give a metal moments that are too large, or that the real one lacks, and can choose the wrong order."], "caution": "The crystal's structure or ground state is in some doubt; see the notes after the results.", "structure": {"cell": {"a": 13.659, "b": 4.008, "c": 6.949, "beta": 119.26}, "sites": [["Ni", "2a", 0, 0, 0], ["Mn", "4i", 0.2565, 0, 0.2731], ["Te", "4i", 0.1123, 0, 0.4481], ["Te", "4i", 0.3739, 0, 0.0321]], "relaxed_in": "r²SCAN", "starting_structure": "a calculated one from the Alexandria database"}, "values": {"mean_charges_e": {"Ni": 0.32, "Mn": 0.92, "Te": -0.54}, "mean_basin_volumes_Å3": {"Ni": 12.9, "Mn": 12.8, "Te": 31.8}}, "ground_state": {"method": "r²SCAN", "program": "our DFT code", "energy_above_hull_meV_per_atom": 85, "magnetic_order": "ferrimagnetic"}, "notes_on_the_results": {"notes": ["The remaining notes are on the crystal's structure and ground state.", "Another structure of this formula, one from Alexandria in space group Fd-3m, lies 17 meV per atom below the crystal."]}, "run_times": {"this_property": ["Our DFT code, r²SCAN single point with Bader charges (7 atoms, 560 k-points, spin-polarised): 66 s on 16 vCPUs (Intel Xeon)."]}}